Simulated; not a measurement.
{"formula": "Sr2ZnSbAs", "space_group": "Cmc2_1", "property": "large polarons", "method": {"name": "r²SCAN+rVV10, by Fröhlich's model and Feynman's solution of it, from the band masses, the Born charges and the vibrations at Γ, with the response to a field in r²SCAN", "program": "dft", "known_error": "In our tests on six simple semiconductors and halides, the electrons' coupling lay within 20% of the value that follows from measurements in five (listed by Devreese, arXiv:cond-mat/0004497) and was half of it in CuCl (whose measured phonon we took from memory), and holes, edges of d or f bands and compounds of Pb, Bi or Po weren't tested."}, "notes": ["Spin–orbit coupling is left out. Where an edge is made of the levels of Sb or As, other than s levels, it can change that carrier's mass severalfold, and the other values change with the mass.", "Masses are in electron masses, at the polar phonons' energy from each band edge, and α is the Fröhlich coupling. The model leaves out short-range forces, which can trap a carrier whatever its α.", "Here k is in the reciprocal vectors of the cell that is given."], "caution": "Some of these results are doubtful; see the notes after them.", "structure": {"cell": {"a": 4.412, "b": 18.491, "c": 7.268}, "sites": [["Sr", "4a", 0, 0.0122, 0], ["Sr", "4a", 0, 0.1946, 0.2496], ["Zn", "4a", 0, 0.3747, 0.0809], ["Sb", "4a", 0, 0.1657, 0.7494], ["As", "4a", 0, 0.428, 0.7753]], "relaxed_in": "r²SCAN+rVV10", "starting_structure": "a calculated one, made by putting other elements into a structure from the Materials Project or the Crystallography Open Database and relaxing it with the learned potential PET-OMat"}, "values": {"electron_frohlich_coupling": 1.02, "electron_polaron_binding_meV": 21, "electron_polaron_mass_m_e": 0.68, "hole_frohlich_coupling": 0.703, "hole_polaron_binding_meV": 14, "hole_polaron_mass_m_e": 0.25, "mean_longitudinal_polar_phonon_meV": 20}, "ground_state": {"method": "r²SCAN+rVV10", "program": "dft", "energy_above_hull_meV_per_atom": 2, "magnetic_order": "none"}, "notes_on_the_results": {"notes": ["ε∞ is 9.07 and ε₀ is 16.2, and 1/ε∞ − 1/ε₀, as a mean over directions, is 0.0488. The longitudinal polar modes that screen most lie between 12 and 29 meV.", "Electrons, at a point near k = (0.48, 0.02, 0): the conductivity mass is 0.56, and α uses ⟨√m⟩² = 0.61. Summed over the polar modes, α is 1.02, and with a mean phonon of 20 meV the length √(ħ/2mω) is 17.7 Å. The polaron is bound by 20.6 meV, and its mass is 0.68. With the band's anisotropy, the coupling is taken to add to the polaron's mass as α = 1.14 would in a round band. By direction and band, the masses run from about 0.37 to 1.7 or more, so one mass stands for them only roughly.", "Holes, at Γ: the conductivity mass is 0.21, and α uses ⟨√m⟩² = 0.27. Summed over the polar modes, α is 0.70, and with a mean phonon of 20 meV the length √(ħ/2mω) is 27.0 Å. The polaron is bound by 13.8 meV, and its mass is 0.25. With the band's anisotropy, the coupling is taken to add to the polaron's mass as α = 0.84 would in a round band. By direction and band, the masses run from about 0.096 to 0.57 or more, so one mass stands for them only roughly.", "With so narrow a calculated gap, ε∞ and a light band's mass can be far off, and the polarons' values with them.", "The remaining notes are on the crystal's structure and ground state.", "In r²SCAN+rVV10, a gap as narrow as this crystal's is often half the real one, or less."]}, "run_times": {"this_property": ["r²SCAN+rVV10 finite-difference Γ-point phonons with their ground state (10 atoms, 120 k-points): 81 s on 16 vCPUs (AMD EPYC).", "r²SCAN DFPT permittivity and Born charges with their ground state (10 atoms, 120 k-points, 630-point k-mesh for the density and further k-points of its own for the field's response): 1.9 min on 16 vCPUs (AMD EPYC).", "r²SCAN+rVV10 single point with band energies, 2 runs (10 atoms, 120 k-points): 10 s (bands at 56 k-points) and 36 s (bands at 197 k-points) on 16 vCPUs.", "r²SCAN+rVV10 single point with band energies (10 atoms, 120 k-points, bands at 1 k-point): 35 s on 4 vCPUs (Intel Xeon).", "Together these used 67 vCPU-minutes."]}}